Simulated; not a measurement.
{"formula": "AlCm3S6", "space_group": "Cmc2_1", "property": "refractive index and optical absorption", "method": {"name": "r²SCAN by independent particles, moved to HSE06's gap, without excitons, local fields, phonons or spin–orbit coupling", "program": "dft", "known_error": "We have no test on magnets, and in our tests on 54 other crystals with direct gaps over 1.2 eV, it missed the refractive index measured below the gap by 3% on average."}, "notes": ["In a magnet one shift for all transitions is crude, and those within an ion's own shell, which colour many such crystals, are missing. If p, d or f levels of Cm form a band edge, spin–orbit coupling mixes them, which can brighten a weak or forbidden transition, though not one that parity forbids, and can shrink the spread between polarisations. r²SCAN misplaces the f levels of Cm, so the transitions from or to them are unreliable.", "Spin–orbit coupling, which is left out, narrows the band gap by an estimated 0.09 eV, and may move the onsets by as much.", "The onsets share the error of HSE06's gap. We have no test on such magnets, and in our tests on four magnetic dioxides of actinides HSE06 missed the measured gap by 0.3 eV on average.", "The remaining notes are on the crystal's structure and ground state.", "Nearly all the compounds of Cm from which the hull is built are copies of like elements' compounds, so a missing competing phase is likelier than usual.", "The gap in r²SCAN is typically 20 to 30% too narrow, by our tests.", "r²SCAN can choose the wrong magnetic order, or give one to a crystal that really has none."], "structure": {"cell": {"a": 10.878, "b": 13.503, "c": 6.552}, "sites": [["Al", "4a", 0, 0.199, 0], ["Cm", "4a", 0, 0.399, 0.3769], ["Cm", "8b", 0.1845, 0.1008, 0.4581], ["S", "4a", 0, 0.0427, 0.1331], ["S", "4a", 0, 0.217, 0.6586], ["S", "8b", 0.1623, 0.2642, 0.1661], ["S", "8b", 0.1619, 0.4735, 0.6678]], "relaxed_in": "r²SCAN", "starting_structure": "a guess, made by putting other elements into another crystal's structure, with its cell estimated from like compounds, by learned potentials and a fit to DFT's volumes"}, "values": {"refractive_index_at_long_wavelengths": 2.45, "electronic_permittivity": 5.98, "refractive_index_at_589_nm": 2.58, "refractive_index_at_589_nm_by_polarisation": {"along a": 2.61, "along b": 2.54, "along c": 2.59}, "birefringence_at_long_wavelengths": 0.053, "birefringence_at_589_nm": 0.07, "abbe_number": 14, "onset_of_direct_absorption_at_1_per_μm_eV": 3.3, "onset_above_band_gap_eV": 0.22, "onset_of_direct_absorption_at_10_per_μm_eV": 3.58, "direct_absorption_at_589_nm_per_μm": 0, "efficiency_of_an_ideal_solar_cell_0.5_μm_thick_by_direct_absorption_percent": 2.4}, "ground_state": {"method": "r²SCAN", "program": "dft", "energy_above_hull_meV_per_atom": 0, "magnetic_order": "antiferromagnetic"}, "notes_on_the_results": {"notes": ["Every transition is moved up by 0.66 eV, which makes the least direct gap 3.08 eV, as in HSE06. That is also its band gap.", "The transition across r²SCAN's least direct gap is weak: its Kane energy 2|p|²/m is 0.08 eV, as a mean over polarisations (0.00 along a, 0.00 along b and 0.23 along c). The first transition at that point whose mean Kane energy is 1 eV or more lies 0.39 eV higher.", "Some polarisation reaches 1 per μm at 3.26 eV, and at 3.44 eV all of them do, a spread of 0.19 eV. By axis, it is first reached at 3.28 eV along a, 3.44 eV along b and 3.26 eV along c.", "Up to 10 eV, the mean ε₂, smoothed by 0.1 eV, has a peak of 9.3 at 6.9 eV.", "Sunlight (AM1.5G) offers 1.5 mA/cm² above the band gap of 3.08 eV, of which a film 500 nm thick on a mirror, with no reflection at its front, absorbs 1.0. With only the radiative loss of a perfect absorber with that gap, a film's efficiency would be 2.4%."]}, "run_times": {"this_property": ["HSE06 single point with band energies (40 atoms, 8 k-points, bands at 4 k-points, spin-polarised): 22 min on 32 vCPUs (Intel Xeon).", "r²SCAN single point with independent-particle optics, 2 runs (40 atoms, 48 k-points, spin-polarised): 4.0 min (1 k-point for the optics, 212 empty bands) and 2.2 h (320 empty bands, k·p interpolation between the k-points) on 16 vCPUs (Intel Xeon).", "Together these used 48 vCPU-hours."]}}